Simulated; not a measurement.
{"formula": "Ac4Co3FeO12", "space_group": "P-1", "property": "relaxed structure and formation energy", "method": {"name": "r²SCAN+U (U = 2.3 eV on Co and 2.5 eV on Fe)", "program": "dft", "known_error": "On oxides and halides with a U in our tests, it missed measured formation enthalpies by 0.03 eV per atom and volumes by 1% on average."}, "notes": ["A learned potential took the relaxation's first steps, and DFT finished it. No distortion of lower symmetry was looked for, except any that an order of spins or orbitals brings, so the crystal may be unstable against one.", "The values with spin–orbit coupling rest on a further run, with no atom moved and the spins started along c. All the others leave it out.", "The hull is built from a list of measured and predicted phases of these elements, in the same method. Most of those were relaxed by a learned potential and then loosely by DFT, which in a few left the potential's cell as it was.", "The energies of the metals with a U, and of O₂, F₂ and Cl₂, each have a shift that is fitted to measured formation enthalpies.", "A label such as Co1 counts that element's sites, in the structure's order.", "The formation energy is relative to Co's fitted energy, Fe's fitted energy, fcc Ac and O₂'s fitted energy.", "Our list of phases has no other structure of this formula, so none was compared.", "Actinium has no stable isotope, so this crystal is radioactive.", "In our tests on oxides, the gap in r²SCAN with a U missed measured ones by 0.5 eV on average, and was about as often too wide as too narrow.", "r²SCAN+U can choose the wrong magnetic order, or give one to a crystal that really has none."], "caution": "Some of these results are doubtful; see the notes after them.", "values": {"formation_energy_eV_per_atom": -2.62, "energy_above_hull_meV_per_atom": 6, "band_gap_eV": 0.28, "density_g_per_cm3": 9.15, "volume_Å3_per_atom": 12.09, "magnetic_order": "ferromagnetic", "kind_of_order_is_decided_in_this_method": true, "net_moment_μB_per_formula_unit": 9.0, "formation_energy_with_spin_orbit_eV_per_atom": -2.615, "band_gap_with_spin_orbit_eV": 0.28, "dimensions_of_bonding": 3, "is_polar": false, "nearest_neighbours_Å": {"Co–O": 1.9, "Fe–O": 1.98, "Ac–O": 2.64}, "neighbours": {"Co1": "6 O (2 at 2.01 and 4 at 2.03 Å) [CoO₆ octahedron]", "Co2": "6 O (2 at 1.93 and 4 at 1.95 Å) [CoO₆ octahedron]", "Co3": "6 O (4 at 1.90 and 2 at 1.95 Å) [CoO₆ octahedron]", "Fe": "6 O (4 at 1.98 and 2 at 1.99 Å) [FeO₆ octahedron]", "Ac1 and Ac2": "12 O at 2.64 to 2.95 Å [AcO₁₂ cuboctahedron]", "O1, O3 and O5": "2 Co at 1.90 to 2.03 Å (173 to 174° apart) and 4 Ac at 2.64 to 2.92 Å", "O2, O4 and O6": "1 Co at 1.95 Å, 1 Fe at 1.98 to 1.99 Å (Co–O–Fe 171 to 173°) and 4 Ac at 2.64 to 2.95 Å"}, "shortest_distances_of_other_pairs_Å": {"Co–Ac": 3.39, "Fe–Ac": 3.39, "Ac–Ac": 3.91, "Co–Co": 3.92, "Co–Fe": 3.92}, "lowest_mixture_of_other_formulas": [{"formula": "AcCoO3", "space_group": "C2/c", "share_of_atoms": 0.5, "formation_energy_eV_per_atom": -2.548, "structure_is_by_analogy": true}, {"formula": "Ac2CoFeO6", "space_group": "C2/m", "share_of_atoms": 0.5, "formation_energy_eV_per_atom": -2.705, "structure_is_from": "our own calculations"}], "energy_above_that_mixture_meV_per_atom": 6}, "structure": {"cell": {"a": 5.532, "b": 5.555, "c": 7.87, "alpha": 90.05, "beta": 89.81, "gamma": 89.97}, "sites": [["Co", "1a", 0, 0, 0], ["Co", "1b", 0, 0, 0.5], ["Co", "1e", 0.5, 0.5, 0], ["Fe", "1h", 0.5, 0.5, 0.5], ["Ac", "2i", -0.0008, 0.4975, 0.2492], ["Ac", "2i", 0.5013, 0.0012, 0.751], ["O", "2i", -0.0019, 0.0226, 0.2553], ["O", "2i", 0.2315, 0.7362, 0.4876], ["O", "2i", 0.2503, 0.266, 0.99], ["O", "2i", 0.264, 0.2313, 0.5098], ["O", "2i", 0.2651, 0.749, 0.0123], ["O", "2i", 0.4979, 0.5211, 0.7526]], "relaxed_in": "r²SCAN+U (U = 2.3 eV on Co and 2.5 eV on Fe)", "before_relaxation": {"source": "a guess, made by putting other elements into another crystal's structure, and relaxing or resizing it with learned potentials", "space_group": "P-1", "cell": {"a": 5.507, "b": 5.534, "c": 7.801, "alpha": 89.98, "beta": 89.62, "gamma": 89.97}, "sites": [["Co", "1a", 0, 0, 0], ["Co", "1b", 0, 0, 0.5], ["Co", "1e", 0.5, 0.5, 0], ["Fe", "1h", 0.5, 0.5, 0.5], ["Ac", "2i", 0.0003, 0.4994, 0.2468], ["Ac", "2i", 0.5, 0.0006, 0.753], ["O", "2i", 0, 0.0183, 0.2546], ["O", "2i", 0.2371, 0.7436, 0.4904], ["O", "2i", 0.2465, 0.2642, 0.9907], ["O", "2i", 0.2563, 0.237, 0.5092], ["O", "2i", 0.2637, 0.7533, 0.0098], ["O", "2i", 0.4996, 0.5192, 0.7533]]}}, "notes_on_the_results": {"notes": ["Through its 6 O, Co1 shares faces with 8 Ac, and corners with 6 Co (Co–O–Co 173 to 174°). Through its 6 O, Co2 shares faces with 8 Ac, and corners with 2 Co (Co–O–Co 173°) and 4 Fe. Through its 6 O, Co3 shares faces with 8 Ac, and corners with 4 Co (Co–O–Co 173 to 174°) and 2 Fe. Through its 6 O, Fe shares faces with 8 Ac, and corners with 6 Co. Through its 12 O, each Ac shares faces with 6 Co, 2 Fe and 6 Ac, and corners with 12 Ac.", "The relaxed crystal is itself among the listed phases, one built by analogy with a form of La₄Ni₃FeO₁₂.", "Occupations of the d shells' natural orbitals, out of 1 for each spin, with U = 2.3 eV on Co and 2.5 eV on Fe: Co1, majority 1.00, 0.99 × 2, 0.94, 0.92 and minority 0.98 × 2, 0.16, 0.14, 0.08; Co2, majority 0.99 × 3, 0.40, 0.36 and minority 0.99 × 3, 0.27, 0.24; Co3, majority 1.00 × 3, 0.72, 0.68 and minority 0.99 × 2, 0.33, 0.23, 0.16; Fe, majority 1.00 × 3, 0.98, 0.96 and minority 0.26, 0.25, 0.12 × 3.", "The electrons with a U may settle in several states, and this is the lowest that a search found in this cell.", "Whether the band gap is direct is left open, since the calculated cell is nearly 4 copies of a smaller one, whose bands it folds together."]}, "run_times": {"relaxation_and_ground_state": ["The learned potential PET-OMat, first guess at the structure, which DFT may not use (20 atoms): 7 s on 4 vCPUs (AMD EPYC).", "r²SCAN+U single point, 45 runs (spin-polarised): from 39 s (20 atoms, 36 k-points) to 33 min (40 atoms, 98 k-points) on 16 vCPUs (Intel Xeon), summing to 3.2 h.", "r²SCAN+U single point, 7 runs (20 atoms, light settings): from 57 s (60 k-points) to 1.7 min (24 k-points, spin-polarised) on 4 vCPUs (Intel Xeon), summing to 9.5 min.", "r²SCAN+U search for the lowest filling of the orbitals, 3 runs (20 atoms, spin-polarised, light settings): from 84 s to 25 min (both of those: 12 k-points) on 4 vCPUs (Intel Xeon), summing to 45 min.", "r²SCAN+U relaxation, 7 runs (spin-polarised): from 5.7 min (20 atoms, 72 k-points, 7 steps) to 1.8 h (20 atoms, 350 k-points, 16 steps) on 16 vCPUs (Intel Xeon), summing to 4.4 h.", "r²SCAN+U relaxation, 4 runs (spin-polarised): from 11 min (40 atoms, 36 k-points, 2 steps) to 3.9 h (40 atoms, 48 k-points, 24 steps) on 32 vCPUs (Intel Xeon), summing to 8.8 h.", "r²SCAN+U relaxation, with its SCF unconverged, 6 runs (spin-polarised): from 4.0 min (40 atoms, 36 k-points) to 33 min (40 atoms, 48 k-points, 5 steps) on 16 vCPUs, summing to 72 min.", "r²SCAN+U relaxation, unconverged, 2 runs (spin-polarised): 3.1 h (80 atoms, 24 k-points, 30 steps) and 3.4 h (20 atoms, 150 k-points, 40 steps) on 32 vCPUs (Intel Xeon).", "r²SCAN+U relaxation, stopped by an error (40 atoms, 36 k-points, spin-polarised, 31 steps): 2.9 h on 32 vCPUs (Intel Xeon).", "r²SCAN+U single point with band energies, 4 runs (20 atoms, spin-polarised): from 1.8 min (60 k-points, bands at 17 k-points) to 7.2 min (196 k-points, bands at 278 k-points) on 16 vCPUs, summing to 18 min.", "r²SCAN+U+SOC single point with band energies (20 atoms, 60 k-points, bands at 17 k-points): 14 min on 16 vCPUs (Intel Xeon).", "Together these used 731 vCPU-hours."]}}